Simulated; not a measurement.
{"formula": "Cs3Sr2USe6", "space_group": "C2/m", "property": "magnetic ground state among collinear orders", "method": {"name": "r²SCAN+rVV10", "program": "dft", "known_error": "On compounds of Ce, Yb and the actinides in our tests, it told rightly whether a magnet has a net moment or is an antiferromagnet in 29 of 41, and gave moments to 30 of 43 that have no magnetic order. Its competing phases and elements may have used any of our builds. Put on one zero, their energies agreed within 0.13 meV per atom in nine of ten, but about one magnetic run in fifty ended in another state."}, "notes": ["The moments are spins alone, and a site's is that within a sphere whose radius is about 0.4 of its atom's shortest bond.", "A label such as Se1 counts that element's sites, in the structure's order.", "The values with spin–orbit coupling rest on a further run, with no atom moved and the spins started along c. All the others leave it out. A small change in an actinide's spin doesn't show that the coupling matters little.", "A partly filled 5f shell has several states in r²SCAN, and a calculation can end in one that is up to 0.1 eV per atom above the lowest, with another gap and another ranking of the magnetic orders.", "The moments on uranium are the spins alone, without the orbital moment, which opposes the spin and is usually as large or larger. The real moments on uranium, and their order, may be quite different, or they may vanish.", "r²SCAN puts the filled 5f levels of uranium too high and the empty ones too low, so the real gap may be much wider than r²SCAN's.", "With spin–orbit coupling a gap in r²SCAN+rVV10 is usually too narrow, so it needn't be nearer the real one than the gap without."], "caution": "Some of these results are doubtful; see the notes after them.", "values": {"magnetic_order": "antiferromagnetic", "kind_of_order_is_decided_in_this_method": true, "net_moment_μB_per_formula_unit": 0.0, "site_moments_μB": {"U": [1.35, -1.35], "Se1": [0.05, -0.05], "Se2": [0.05, -0.05]}, "with_spin_orbit": {"sizes_of_spin_moments_μB": {"U": 1.22}}, "without_it_on_the_same_k_points": {"sizes_of_spin_moments_μB": {"U": 1.35}}, "list_of_orders": [{"order": "the ground state's order (spins opposed in half of the U–U pairs at 7.63 Å and none at 8.64 Å)", "energy_meV_per_magnetic_atom": -1.4}, {"order": "spins opposed in all of the U–U pairs at 7.63 Å and none at 8.64 Å", "energy_meV_per_magnetic_atom": -1.2}, {"order": "spins opposed in all of the U–U pairs at 7.63 Å and all at 8.64 Å", "energy_meV_per_magnetic_atom": -1.2}, {"order": "spins opposed in half of the U–U pairs at 7.63 Å and all at 8.64 Å", "energy_meV_per_magnetic_atom": -0.9}, {"order": "parallel spins", "energy_meV_per_magnetic_atom": 0}]}, "structure": {"cell": {"a": 7.648, "b": 13.207, "c": 8.641, "beta": 106.99}, "sites": [["Cs", "2a", 0, 0, 0], ["Cs", "4g", 0, 0.3232, 0], ["Sr", "4h", 0, 0.1656, 0.5], ["U", "2d", 0, 0.5, 0.5], ["Se", "4i", 0.2658, 0, 0.6951], ["Se", "8j", 0.2136, 0.3495, 0.6898]], "relaxed_in": "r²SCAN+rVV10", "starting_structure": "a calculated one from the Alexandria database"}, "ground_state": {"method": "r²SCAN+rVV10", "program": "dft", "energy_above_hull_meV_per_atom": 0}, "notes_on_the_results": {"notes": ["By their coarse meshes of k-points, the list's energies can be several meV off.", "Spins are opposed in half of the U–U pairs at 7.63 Å and in all at 7.65 Å. The spins form alternating (110) layers, 6.4 Å apart. With its spins parallel, the net moment is 1.00 μB per formula unit, which counts the spin outside the spheres too. The spins lie 7.6 Å or more apart and hardly couple, so they would be paramagnetic at all but the lowest temperatures.", "This is the lowest state found from seven collinear starts. The list's distances and energies, per U, are from rougher runs with fewer k-points, on the structure relaxed from parallel spins. With the full k-points, and relaxed only where that promised a gain, this state lies 1.1 meV per U below parallel spins. Relaxing this order promised next to no gain, so its structure is the one to which the parallel start relaxed. The list leaves out further states, from −0.5 up.", "The ground state's band edges weren't searched for again with spin–orbit coupling, so its gap with that may be too wide."]}}